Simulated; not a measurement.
{"formula": "Zn3P2", "space_group": "P4_2/nmc", "property": "lattice thermal conductivity", "of": {"temperature_K": 300}, "method": {"name": "the phonons' Boltzmann equation with three-phonon, four-phonon and isotope scattering, and wave-like tunnelling between branches, on forces from r²SCAN", "program": "Our DFT code, phono3py 4.13 and FourPhonon 1.3, with our own scripts for the force constants", "known_error": "In our tests near 300 K, some in PBEsol, crystals that were too anharmonic for this method or had imaginary modes came out at 0.3 to 4 times the measured value."}, "notes": ["An element's sites are numbered in the order in which the structure lists them.", "Wavevectors q are in the reciprocal axes of the conventional cell."], "caution": "Some of these results are doubtful; see the notes after them.", "structure": {"origin_choice": 2, "cell": {"a": 8.03, "c": 11.336}, "sites": [["Zn", "8g", 0.25, 0.0332, 0.1352], ["Zn", "8g", 0.25, 0.5028, 0.3973], ["Zn", "8g", 0.25, 0.5335, 0.8568], ["P", "4c", 0.75, 0.25, 0.003], ["P", "4d", 0.25, 0.25, 0.4958], ["P", "8f", 0.0038, 0.9962, 0.25]], "relaxed_in": "r²SCAN", "starting_structure": "a measured one from the Crystallography Open Database"}, "values": {"conductivity_W_per_m_K": null}, "ground_state": {"method": "r²SCAN", "program": "our DFT code", "energy_above_hull_meV_per_atom": 0, "magnetic_order": "none"}, "notes_on_the_results": {"notes": ["The conductivity isn't settled, since at 300 K the calculated widths of its phonons are on average 10.4% of their frequencies, and we trust this perturbation theory only up to 8%. Without four-phonon scattering, whose calculated rates are unsure once they are so high, the mean width would be 6.5%. The fitted force constants give no imaginary phonon.", "The solution itself came to 0.72 W/(m K), as a mean over directions. That and the figures below may be far off, and count as no values. In our tests, crystals that were too anharmonic mostly came out at 0.4 to 0.9 times their measured conductivities, but CuI at 4 times. The force constants were fitted to the forces in 36 randomly displaced supercells, with Born charges found by perturbation theory in our DFT code with r²SCAN.", "By direction, the solution came to 0.79 W/(m K) in the plane of a and b, and 0.58 along c.", "The heat capacity is 2.08 MJ/(m³ K). In displacements as large as classical thermal motion's, the cubic forces are 24% of the harmonic ones. The strongest bonds set that figure, which says little of a loosely held atom. Over all the modes, most of which carry little heat, the phonons' widths are on average 10.4% of their frequencies, and would be 6.5% without four-phonon scattering. Four-phonon collisions make 26% of the scattering of those that carry the heat.", "Half of the heat is carried by phonons below 79 cm⁻¹, and nine tenths below 260, in a spectrum that reaches 370. Half is carried by free paths of over 0.94 nm, in modes that hold 4.8% of the heat capacity. Half is carried by phonons that are faster than 1.4 km/s, and half by those that live longer than 0.69 ps. These medians follow whichever modes still carry the heat, so more scattering can raise them.", "By frequency, in steps of 50 cm⁻¹ from zero, the shares of the heat are 32, 25, 15, 16, 2, 5 and 3%, with 3% above 350. By branch, counted from the lowest at each wavevector, the first 6 carry 7, 11, 3, 2, 7 and 1%, and the other 114 together 70%.", "These are the 8 modes with the largest shares of the heat on this mesh of 125 wavevectors, each with its number of equivalent wavevectors, its frequency, speed and lifetime, and their joint share: branch 2 at q = (1/5, 0, 1/5), ×8, 26 cm⁻¹, 2.2 km/s, 6.9 ps, 7.0%; branch 5 at q = (0, 0, 1/5), ×2, 28 cm⁻¹, 4.7 km/s, 6.4 ps, 6.0%; branch 1 at q = (1/5, 0, 0), ×4, 19 cm⁻¹, 2.1 km/s, 5.9 ps, 3.7%; branch 2 at q = (1/5, 0, 0), ×4, 25 cm⁻¹, 2.8 km/s, 2.8 ps, 2.9%; branch 1 at q = (1/5, 0, 1/5), ×8, 22 cm⁻¹, 1.4 km/s, 3.1 ps, 1.4%; branch 3 at q = (1/5, 1/5, 2/5), ×8, 37 cm⁻¹, 1.8 km/s, 2.5 ps, 1.2%; branch 7 at q = (1/5, 0, 0), ×4, 41 cm⁻¹, 4.1 km/s, 0.49 ps, 1.1%; branch 2 at q = (0, 0, 1/5), ×2, 16 cm⁻¹, 2.4 km/s, 3.8 ps, 0.9%. The modes nearest Γ also stand for the longer waves that the mesh misses, so their shares, and those of the lowest frequencies, depend on the mesh. The four-phonon rates are sampled at random, so the lifetime and share of a mode that is scattered mostly that way can be far off.", "It would be 22% higher without four-phonon scattering, the same with one isotope of each element, and the same by relaxation times, which treat every collision as resisting the flow. Tunnelling between modes gives 62% of it, or 0.44 W/(m K), which is left out of the shares of the heat above. Our own correction for the longest sound waves, which phono3py's mesh samples poorly, gives 3% of the conductivity. In grains of 100 nm, whose walls scatter every phonon, it is 0.71 W/(m K), or 99% as much. That includes 0.44 W/(m K) of tunnelling, which was calculated again with the walls' scattering added to the modes' widths. Of the heat in those grains, tunnelling aside, half is carried below 85 cm⁻¹ and nine tenths below 269, and the lowest three branches carry 19%. With tunnelling, the conductivity within such a grain is 0.78 W/(m K) along a, 0.78 along b and 0.56 along c. Tunnelling isn't calculated again for the mean values without four-phonon scattering and with one isotope of each element, but is held at 0.44 W/(m K).", "By the fitted force constants, the lowest optical mode at Γ is 23 cm⁻¹, with 86% of its kinetic energy on Zn (48% on Zn2 and 23% on Zn1) and 14% on P; and the lowest mode of the waves that double the cell, at Z, is 28 cm⁻¹, moving the atoms mostly perpendicular to c, with 85% of its kinetic energy on Zn (38% on Zn2 and 29% on Zn1) and 15% on P. Under 40 cm⁻¹ the fit can be off by tens of cm⁻¹, and can hide a weak instability. A mode can be low because its atoms are heavy, so these shares needn't show which atom is held most loosely.", "At 300 K its phonons are strongly damped. Heat then also shifts their frequencies, which is left out, and can change the value by a third or more.", "A separate calculation of its harmonic spectrum, by frozen waves, found no imaginary mode at its own wavevectors.", "The remaining notes are on the crystal's structure and ground state.", "Only estimates put some other structures of this formula higher, so one may still be lower. They rest partly on a stored DFT result in ABINIT's r²SCAN, shifted by a fit to the scale of our DFT code's r²SCAN, and partly on a structure that a learned potential relaxed, and DFT didn't.", "At its size, the gap in r²SCAN is typically 20 to 40% too narrow, by our tests, and can be under half the real one."]}, "run_times": {"this_property": ["Drawing of randomly displaced supercells: 2 s on 4 vCPUs (AMD EPYC).", "Our DFT code, r²SCAN single point, 40 runs: from 19 s (200 atoms, 2 k-points) to 2.4 min (200 atoms, 2×2×2 k-mesh) on 16 vCPUs (AMD EPYC), summing to 24 min.", "Our DFT code, r²SCAN DFPT permittivity and Born charges with their ground state (40 atoms, 64 k-points, further k-points of its own for the field's response): 6.2 min on 16 vCPUs (Intel Xeon).", "phono3py and FourPhonon, phonon Boltzmann transport with three-phonon scattering and randomly sampled four-phonon processes, after a fit of force constants to given forces (40 atoms, 125 three-phonon q-points): 4.6 min on 16 vCPUs (AMD EPYC).", "Together these used 9.4 vCPU-hours."]}}